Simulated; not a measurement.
{"formula": "Cr5S8", "space_group": "C2/m", "property": "band gap", "method": {"name": "HSE06, without phonons or spin–orbit coupling", "program": "dft", "known_error": "In our tests HSE06 left no gap in two magnets that are measured to have one of about 1 eV or more."}, "notes": ["The calculation keeps the crystal's symmetry, so it could miss a gap that needs orbitals or charges to order, or atoms to pair.", "The remaining notes are on the crystal's structure and ground state.", "Without a U, r²SCAN can turn an insulating sulfide or selenide with moments into a metal, as r²SCAN did GaV₄S₈ in our tests, though most such metals had no gap in HSE06 either.", "r²SCAN can give a metal moments that are too large, or that the real one lacks, and can choose the wrong order.", "r²SCAN's large moments on Cr made several metals' volumes over 5% too large in our tests."], "caution": "The crystal's structure or ground state is in some doubt; see the notes after the results.", "structure": {"cell": {"a": 10.974, "b": 6.869, "c": 8.033, "beta": 131.8}, "sites": [["Cr", "2a", 0, 0, 0], ["Cr", "4h", 0, 0.2724, 0.5], ["Cr", "4i", 0.2663, 0, 0.006], ["S", "4i", 0.0207, 0, 0.3224], ["S", "4i", 0.458, 0, 0.6721], ["S", "8j", 0.213, 0.239, 0.1702]], "relaxed_in": "r²SCAN", "starting_structure": "a calculated one from the Materials Project"}, "values": {"band_gap_eV": 0.0}, "ground_state": {"method": "r²SCAN", "program": "dft", "energy_above_hull_meV_per_atom": 29, "band_gap_eV": 0.0, "magnetic_order": "ferrimagnetic", "kind_of_order_is_decided_in_this_method": false}, "notes_on_the_results": {"notes": ["The valence and conduction bands overlap, by at least 0.41 eV.", "It isn't counted as a half-metal in HSE06: the minority spin has a gap of 1.39 eV, but the Fermi level lies at or beyond its lower edge.", "The remaining notes are on the crystal's structure and ground state.", "Learned potentials relaxed some other structures of this formula and put them higher, and DFT didn't calculate them, so one may still be lower.", "The magnetic order is undecided, since the lowest states are too close to rank with confidence.", "Against the structure on which the magnetic orders were first compared, the lowest one's relaxation strains the crystal by up to 1.8% and shifts atoms by up to 0.06 Å."]}, "run_times": {"this_property": ["HSE06 single point with band energies, 2 runs (13 atoms, 72 k-points, bands at 10 k-points, spin-polarised): 4.3 to 6.7 min each on 16 vCPUs (AMD EPYC).", "PBEsol+U single point, 6 runs (13 atoms, 16 k-points, spin-polarised): 8 to 17 s each on 4 vCPUs, summing to 65 s.", "PBEsol+U search for the lowest filling of the orbitals (13 atoms, 16 k-points, spin-polarised, light settings): 16 s on 4 vCPUs (Intel Xeon).", "Together these used 3.0 vCPU-hours."]}}